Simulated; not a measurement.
{"formula": "Be(IO3)2", "space_group": "C2/c", "property": "orbital make-up of the electronic states", "method": {"name": "r²SCAN+rVV10, with Löwdin's projections of the states", "program": "our DFT code", "known_error": "In our tests on 61 crystals, our DFT code and VASP agreed within 0.05 eV on a centre and 1 point on a share nine times in ten, but another choice of orbitals often changes a share by 10 to 60% of itself, and typically moves a centre by 0.1 eV, or by 0.3 for an early metal's d and 0.7 for a metal's p."}, "notes": ["Our DFT code projects the states on free atoms' orbitals, made orthogonal by Löwdin's method, and our own script averages over energy, so counts and shares are approximate.", "A shell's centre is the mean energy of the middle 80% of its filled states, over all its element's atoms, and its marks are the means around their 10% and 90% points. Its count includes its share of the bonds, so a formally empty shell has one too.", "What a shell has below the lowest energy that is counted, as in the 2s bands of N, O and F, is left out, so its count can be short.", "Energies are from the valence-band top, and states are counted down to −12 eV. A shell may have gaps between its marks, so its centre is a mean and needn't be a level. Weight in a distant band can pull a mark far out, and the centre too.", "The shares of the highest filled and the lowest empty state are means over any states that are degenerate with them. Those within 0.3 eV can differ, since a flatter band nearby can outweigh that state.", "The rest of the states lies in shells that aren't named, such as most elements' outer s, or in no orbital, as between the atoms.", "These states are calculated without spin–orbit coupling, which would split I 5p.", "The remaining notes are on the crystal's structure and ground state.", "The gap in r²SCAN+rVV10 is typically 20 to 30% too narrow, by our tests."], "values": {"filled_shells": {"I 5p": {"electrons_per_atom": 2.3, "centre_eV": -5.0, "lower_mark_eV": -6.8, "upper_mark_eV": -2.1}, "O 2p": {"electrons_per_atom": 4.9, "centre_eV": -2.31, "lower_mark_eV": -5.9, "upper_mark_eV": -0.5}}, "shares_within_0.3_eV_of_the_valence_band_top_percent": {"O 2p": 86, "I 5p": 5, "the rest": 9}, "shares_within_0.3_eV_of_the_conduction_band_bottom_percent": {"I 5p": 54, "O 2p": 28, "the rest": 18}, "shares_of_the_highest_filled_state_percent": {"O 2p": 89, "I 5p": 4, "the rest": 7}, "shares_of_the_lowest_empty_state_percent": {"I 5p": 54, "O 2p": 28, "the rest": 18}}, "structure": {"cell": {"a": 8.868, "b": 13.94, "c": 4.609, "beta": 111.81}, "sites": [["Be", "4e", 0, 0.1944, 0.25], ["I", "8f", 0.1909, 0.382, 0.2235], ["O", "8f", 0.094, 0.1256, 0.5455], ["O", "8f", 0.1335, 0.2564, 0.1643], ["O", "8f", 0.1228, 0.4123, 0.5399]], "relaxed_in": "r²SCAN+rVV10", "starting_structure": "a calculated one from the Alexandria database"}, "ground_state": {"method": "r²SCAN+rVV10", "program": "our DFT code", "energy_above_hull_meV_per_atom": 15, "magnetic_order": "none"}, "run_times": {"this_property": ["Our DFT code, r²SCAN+rVV10 single point with density of states (18 atoms, 96 k-points, 832-point k-mesh for the density of states): 30 s on 16 vCPUs (AMD EPYC)."]}}